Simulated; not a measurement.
{"formula": "NaSn2(PO4)3", "space_group": "R-3c", "property": "point defect", "of": {"defect": "Mg on Na's site"}, "method": {"name": "r²SCAN supercell at one k-point, searched from several starting structures in PBEsol, corrected for its size, and set against HSE06's band edges", "program": "VASP 6.6.1, with our DFT code for the band edges and the permittivity, and pydefect 0.10.1 for the correction"}, "notes": ["Charges from +1 to −1 were calculated, in a supercell of 108 atoms whose images lie 8.9 Å apart. There, at one mean-value k-point, away from Γ, VASP relaxed eleven defect structures with PBEsol, and then, with r²SCAN, the best at each charge that the defect held. A relaxation stops, often at its first step in the second functional, once it is predicted to gain under 4 meV more in the first or 8 meV in the second, and that gain is counted. One that runs out of steps may have up to 50 meV left. The size correction (after Kumagai and Oba) uses a static permittivity of 6.2 to 6.7 by axis.", "This Mg has its usual valence at a charge of +1, so at −1 the last electrons may be trapped on the host's atoms beside it, or lie in its own 3s shell. Only the nearest neighbours are listed, so longer bonds may be left out. HSE06 often makes so wide a gap too narrow, by a few tenths of an eV or, in the widest, by over 2 eV, so levels may lie further from one edge or both than is given, and one just inside the true gap may be missed. The edges' error also passes into the formation energies of charged states, and of those with a shallow or localised carrier.", "The remaining notes are on the crystal's structure and ground state.", "The gap in r²SCAN is typically 20 to 30% too narrow, by our tests."], "caution": "Some of these results are doubtful; see the notes after them.", "structure": {"cell": {"a": 8.673, "c": 22.231}, "sites": [["Na", "6b", 0, 0, 0], ["Sn", "12c", 0, 0, 0.1452], ["P", "18e", 0.2926, 0, 0.25], ["O", "36f", 0.0182, 0.2053, 0.1929], ["O", "36f", 0.0222, 0.1887, 0.9146]], "relaxed_in": "r²SCAN", "starting_structure": "a calculated one from the Materials Project"}, "values": {"host_band_gap_eV": 5.36, "stable_charges": [1, -1], "transition_levels": [{"charges": "+1/-1", "above_valence_band_eV": 4.0, "below_conduction_band_eV": 1.36}], "formation_energy_with_fermi_level_at_valence_band_top_eV": {"+1": -2.12, "0": 2.32, "-1": 5.88}, "formation_energy_with_fermi_level_in_mid_gap_eV": 0.56, "growth_for_these_energies": {"favours_the_defect": "most", "chemical_potentials_from_elements_at_0_K_eV": {"Mg": -4.41, "Na": -3.15}, "in_equilibrium_with": ["solid SnO₂ from the Materials Project", "solid Mg₂P₂O₇ from the Materials Project", "solid Sn₅(PO₄)₆ (structure by analogy)", "solid SnPO₄ (structure by analogy)"]}, "capture_of_a_carrier": {"charge_before": -1, "captures": "hole", "zero_phonon_line_eV": 3.56, "relaxation_energy_eV": 1.62, "mean_phonon_energy_meV": 62, "huang_rhys_factor": null, "classical_barrier_to_nonradiative_capture_eV": 0.58, "emission_peak_if_radiative_eV": 1.94, "emission_width_at_300_K_eV": 0.82}}, "ground_state": {"method": "r²SCAN", "program": "our DFT code", "energy_above_hull_meV_per_atom": 0, "magnetic_order": "none"}, "notes_on_the_results": {"notes": ["Aligned by the mean electrostatic potential, HSE06's valence-band top lies 0.88 eV below r²SCAN's, and its conduction-band bottom 0.28 eV above r²SCAN's, whose gap is 4.20 eV with the supercell's settings. These values leave out spin–orbit coupling, which hardly changes the ground state's gap. Unless it is said below, a deep level stays put while those edges move, so its depth changes by that edge's shift.", "The level (+1/−1) takes more than one electron at once (negative U), and there the charge 0 lies 0.44 eV higher.", "At a charge of +1, it has 6 O at 2.22 to 2.34 Å, where Na had 6 O at 2.45 Å. At a charge of −1, it has 5 O at 2.00 to 2.26 Å, where Na had 6 O at 2.45 Å (of which 1 O is now 2.71 Å away), and 2 O atoms have moved 1.0 to 1.1 Å off their sites.", "At a charge of −1 the defect can capture a hole from the valence-band top, which frees 3.56 eV. The atoms then move, by 7.3 amu^½ Å in mass-weighted distance, and give 1.62 eV to phonons, so the emission peaks at 1.94 eV. Of that relaxation, 0.32 eV is the correction for the cell's size, mostly for the ions' polarisation beyond it. The motion and its forces are only those within the cell. By the forces that set off that motion, the phonons' mean energy is 62 meV, and so the Huang–Rhys factor is 26. That makes the band 0.75 eV wide at half its height in the cold, and 0.82 eV at 300 K. The two states' parabolas cross 0.58 eV up, which is the classical barrier to capture without light. Any error in HSE06's gap passes into these energies. This capture is at the level (0/−1), 3.56 eV above the valence-band top and 1.80 eV below the conduction-band bottom. That isn't among the levels above, since the state at a charge of 0 misses being stable by 0.44 eV where it comes nearest. In that state, with one unpaired electron and 48% of the atoms' spin on one Sn, it has 6 O at 2.07 to 2.46 Å, where Na had 6 O at 2.45 Å. Stiff modes rule the phonons' mean energy, and far softer ones the atoms' motion, so that Huang–Rhys factor can't be trusted. The hole is taken from its band's edge, though by this method it first traps itself in this crystal, by 0.67 eV, which would lower the zero-phonon line by as much. In our tests in GaN, this method's emission peaks were 0.15 to 0.9 eV too low.", "At a charge of −1 at least one starting structure didn't settle, or rearranged the whole cell, and is left out.", "O₂ is taken as no richer than at 1000 K and 1 bar, and all else is at 0 K. With the Fermi level less than 2.12 eV above the valence-band top its energy is below zero, so it would form until it had pushed the Fermi level back.", "Another form of this crystal is 1 meV per atom lower, so this one may be unstable to a distortion that this supercell can't hold."], "on_the_method": {"known_error": "Twenty donors' levels were 0.15 eV from measured ones on average, but the seven deeper than 0.1 eV were 0.4 off and the worst 1.4; formation energies were 0.5 eV off for Schottky and Frenkel pairs, nearly all in halides, and a like calculation of neutral oxygen vacancies was 0.8 eV off."}}, "run_times": {"this_property": ["Our DFT code, r²SCAN single point (36 atoms, 25 k-points): 17 s on 4 vCPUs (Intel Xeon).", "Our DFT code, HSE06 single point (36 atoms, 16 k-points): 93 s on 16 vCPUs (Intel Xeon).", "Our DFT code, r²SCAN single point with band energies (36 atoms, 50 k-points, bands at 4 k-points): 30 s on 16 vCPUs (Intel Xeon).", "Our DFT code, r²SCAN DFPT Γ-point phonons, permittivity and Born charges with their ground state (36 atoms, 25 k-points, further k-points of its own for the field's response): 47 s on 16 vCPUs (AMD EPYC).", "pydefect, finite-size charge corrections, 11 runs: 2 to 4 s each on 4 vCPUs (AMD EPYC), summing to 32 s.", "Its runs, timed or not, include those on the perfect crystal, and any on an element, but not those behind its hull of competing phases."]}}